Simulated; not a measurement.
{"formula": "Nb3Ru4Zn", "space_group": "P4/mmm", "property": "Mössbauer parameters", "of": {"nucleus": "99Ru"}, "method": {"name": "r²SCAN", "program": "dft", "known_error": "In our tests its isomer shifts missed 11 measured ones by 0.06 mm/s on average, of a range of 1.9."}, "notes": ["The parameters are for atoms at rest. Velocities are for the γ ray of 89.4 keV. The coupling is eQVzz, for the excited level's tabulated quadrupole moment Q of +231 mb (Stone, IAEA, INDC(NDS)-0833, 2021).", "The isomer shift is against Ru metal, from the density at the nucleus by a straight line that is fitted to the measured shifts of 11 sites. Four of those are complex ions, which we calculated in salts of our own choice. We haven't compared this nucleus's calculated couplings with measured ones."], "structure": {"cell": {"a": 4.409, "c": 6.226}, "sites": [["Nb", "1a", 0, 0, 0], ["Nb", "1b", 0, 0, 0.5], ["Nb", "1c", 0.5, 0.5, 0], ["Ru", "4i", 0, 0.5, 0.2523], ["Zn", "1d", 0.5, 0.5, 0.5]], "relaxed_in": "r²SCAN", "starting_structure": "a calculated one from the Alexandria database"}, "values": {"sites": {"Ru": {"isomer_shift_mm_per_s": -0.12, "quadrupole_coupling_mm_per_s": 0.13, "Vzz_1e21_V_per_m2": 1.72, "asymmetry": 0.76, "Vzz_axis": "at right angles to c"}}}, "ground_state": {"method": "r²SCAN", "program": "dft", "energy_above_hull_meV_per_atom": 13, "magnetic_order": "none"}, "notes_on_the_results": {"notes": ["By Löwdin's projections, Ru's d orbitals hold 7.40 electrons, and dxy + dx²−y² − (dxz + dyz)/2 − dz² is +0.07, with z along the axis of Vzz. These counts move charge from anions to cations, so they compare only between sites with like neighbours, and to about 0.03 electron. A positive imbalance makes Vzz more positive, but uneven p orbitals, which aren't counted, often outweigh it.", "The remaining notes are on the crystal's structure and ground state.", "The crystal lies 13 meV per atom above another structure of this formula, one built by analogy with a form of MgNb₃Ru₄, in space group I4/mmm."]}, "run_times": {"this_property": ["r²SCAN single point with electric field gradients (8 atoms, 3,042 k-points): 15 s on 16 vCPUs (AMD EPYC).", "r²SCAN single point with electric field gradients (8 atoms, 1,536 k-points): 23 s on 4 vCPUs (AMD EPYC).", "r²SCAN single point (8 atoms, 720 k-points): 23 s on 4 vCPUs (AMD EPYC).", "Together these used 7.1 vCPU-minutes."]}}